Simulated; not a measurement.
{"series": "abstraction by a radical, as the crystal changes (reaction: H(g) + Cl* → HCl(g); face: (110); cover of the other sites: Cl)", "what_changes": "the crystal", "about": "These values are gathered from the members' own records, and the series may have further members that aren't given here. A pair of members is compared in the methods that have both. The methods disagree on it if two put it in opposite orders, each by more than any stated margin, and it's otherwise too close to tell if one is within that margin. Signs are counted likewise. A percentage is null where the mean size is within the margin. Agreement between methods doesn't show that they're right.", "quantities": [{"quantity": "the barrier from the lowest earlier minimum on the surface to the saddle, in eV", "methods_and_checks": ["Plane-wave PAW DFT on slabs in the DFT code, with no zero-point terms. A learned potential proposed the structures, r²SCAN+rVV10 converged them, and any other method is a single point on those. This sort of step missed our check against measurements. Against 3 measured activation energies for an H atom to take hydrogen from silicon or diamond, with zero-point terms added and the lowest of our mechanisms for each, r²SCAN+rVV10 was off by 0.15 eV on average (131% of their mean size), and too low in each. Most of that error is diamond's, as silicon has almost no barrier. RPBE has no dispersion term, so can put a state that dispersion binds, as it does a large adsorbed molecule, far too high. The methods' agreement is therefore also counted without it. A value “on a cluster” is a hybrid's on the slab, corrected to the named method on a cluster that is cut from it, and so isn't independent of that hybrid's."], "members": [{"member": "Ge, at a surface Ge atom", "r²SCAN+rVV10": 0.05, "CCSD(T) on a cluster": 0.16, "HSE06-D3(BJ)": 0.11, "rev-vdW-DF2": 0.0, "RPBE": 0.03, "ωB97M-V on a cluster": 0.2}, {"member": "Si, at a surface Si atom", "r²SCAN+rVV10": 0.16, "CCSD(T) on a cluster": 0.43, "HSE06-D3(BJ)": 0.31, "rev-vdW-DF2": 0.07, "RPBE": 0.15, "ωB97M-V on a cluster": 0.44}], "agreement": {"margin": 0.03, "all methods but CCSD(T) on a cluster and RPBE and ωB97M-V on a cluster": {"on_each_member's_sign": {"agree": 1, "disagree": 0, "too_close_to_tell": 1}, "on_each_pair's_order": {"agree": 1, "disagree": 0}}, "all methods": {"on_each_member's_sign": {"agree": 1, "disagree": 0, "too_close_to_tell": 1}, "on_each_pair's_order": {"agree": 1, "disagree": 0}}, "HSE06-D3(BJ) against r²SCAN+rVV10": {"on_each_member's_sign": {"agree": 2, "disagree": 0}, "on_each_pair's_order": {"agree": 1, "disagree": 0}, "mean_difference": 0.105, "mean_absolute_difference_as_percent_of_the_mean_size": 100.0, "mean_absolute_difference_in_changes_between_members_as_percent_of_their_mean_size": 81.8}, "rev-vdW-DF2 against r²SCAN+rVV10": {"on_each_member's_sign": {"agree": 1, "disagree": 0, "too_close_to_tell": 1}, "on_each_pair's_order": {"agree": 1, "disagree": 0}, "mean_difference": -0.07, "mean_absolute_difference_as_percent_of_the_mean_size": 66.7, "mean_absolute_difference_in_changes_between_members_as_percent_of_their_mean_size": 36.4}, "CCSD(T) on a cluster against r²SCAN+rVV10": {"on_each_member's_sign": {"agree": 2, "disagree": 0}, "on_each_pair's_order": {"agree": 1, "disagree": 0}, "mean_difference": 0.19, "mean_absolute_difference_as_percent_of_the_mean_size": 181.0, "mean_absolute_difference_in_changes_between_members_as_percent_of_their_mean_size": 145.5}, "RPBE against r²SCAN+rVV10": {"on_each_member's_sign": {"agree": 1, "disagree": 0, "too_close_to_tell": 1}, "on_each_pair's_order": {"agree": 1, "disagree": 0}, "mean_difference": -0.015, "mean_absolute_difference_as_percent_of_the_mean_size": 14.3, "mean_absolute_difference_in_changes_between_members_as_percent_of_their_mean_size": 9.1}, "ωB97M-V on a cluster against r²SCAN+rVV10": {"on_each_member's_sign": {"agree": 2, "disagree": 0}, "on_each_pair's_order": {"agree": 1, "disagree": 0}, "mean_difference": 0.215, "mean_absolute_difference_as_percent_of_the_mean_size": 204.8, "mean_absolute_difference_in_changes_between_members_as_percent_of_their_mean_size": 118.2}}}, {"quantity": "the largest rise on the whole way from the reactants to the products, any desorption included, in eV", "methods_and_checks": ["Plane-wave PAW DFT on slabs in the DFT code, with no zero-point terms. A learned potential proposed the structures, r²SCAN+rVV10 converged them, and any other method is a single point on those. This sort of step missed our check against measurements. Against 3 measured activation energies for an H atom to take hydrogen from silicon or diamond, with zero-point terms added and the lowest of our mechanisms for each, r²SCAN+rVV10 was off by 0.15 eV on average (131% of their mean size), and too low in each. Most of that error is diamond's, as silicon has almost no barrier. RPBE has no dispersion term, so can put a state that dispersion binds, as it does a large adsorbed molecule, far too high. The methods' agreement is therefore also counted without it. A value “on a cluster” is a hybrid's on the slab, corrected to the named method on a cluster that is cut from it, and so isn't independent of that hybrid's."], "members": [{"member": "Ge, at a surface Ge atom", "r²SCAN+rVV10": 0.31, "HSE06-D3(BJ)": 0.32, "rev-vdW-DF2": 0.3, "RPBE": 0.07}, {"member": "Si, at a surface Si atom", "r²SCAN+rVV10": 0.23, "CCSD(T) on a cluster": 0.44, "HSE06-D3(BJ)": 0.31, "rev-vdW-DF2": 0.22, "RPBE": 0.23, "ωB97M-V on a cluster": 0.47}], "agreement": {"margin": 0.03, "all methods but RPBE and CCSD(T) on a cluster and ωB97M-V on a cluster": {"on_each_member's_sign": {"agree": 2, "disagree": 0}, "on_each_pair's_order": {"agree": 0, "disagree": 0, "too_close_to_tell": 1}}, "all methods": {"on_each_member's_sign": {"agree": 2, "disagree": 0}, "on_each_pair's_order": {"agree": 0, "disagree": 1}}, "HSE06-D3(BJ) against r²SCAN+rVV10": {"on_each_member's_sign": {"agree": 2, "disagree": 0}, "on_each_pair's_order": {"agree": 0, "disagree": 0, "too_close_to_tell": 1}, "mean_difference": 0.045, "mean_absolute_difference_as_percent_of_the_mean_size": 16.7, "mean_absolute_difference_in_changes_between_members_as_percent_of_their_mean_size": 87.5}, "rev-vdW-DF2 against r²SCAN+rVV10": {"on_each_member's_sign": {"agree": 2, "disagree": 0}, "on_each_pair's_order": {"agree": 1, "disagree": 0}, "mean_difference": -0.01, "mean_absolute_difference_as_percent_of_the_mean_size": 3.7, "mean_absolute_difference_in_changes_between_members_as_percent_of_their_mean_size": 0.0}, "RPBE against r²SCAN+rVV10": {"on_each_member's_sign": {"agree": 2, "disagree": 0}, "on_each_pair's_order": {"agree": 0, "disagree": 1}, "mean_difference": -0.12, "mean_absolute_difference_as_percent_of_the_mean_size": 44.4, "mean_absolute_difference_in_changes_between_members_as_percent_of_their_mean_size": 300.0}}}, {"quantity": "the saddle's energy from the gas, in eV", "methods_and_checks": ["Plane-wave PAW DFT on slabs in the DFT code, with no zero-point terms. A learned potential proposed the structures, r²SCAN+rVV10 converged them, and any other method is a single point on those. This sort of step missed our check against measurements. Against 3 measured activation energies for an H atom to take hydrogen from silicon or diamond, with zero-point terms added and the lowest of our mechanisms for each, r²SCAN+rVV10 was off by 0.15 eV on average (131% of their mean size), and too low in each. Most of that error is diamond's, as silicon has almost no barrier. RPBE has no dispersion term, so can put a state that dispersion binds, as it does a large adsorbed molecule, far too high. The methods' agreement is therefore also counted without it. A value “on a cluster” is a hybrid's on the slab, corrected to the named method on a cluster that is cut from it, and so isn't independent of that hybrid's."], "members": [{"member": "Ge, at a surface Ge atom", "r²SCAN+rVV10": -0.07, "CCSD(T) on a cluster": 0.19, "HSE06-D3(BJ)": 0.11, "rev-vdW-DF2": -0.17, "RPBE": 0.07, "ωB97M-V on a cluster": 0.23}, {"member": "Si, at a surface Si atom", "r²SCAN+rVV10": 0.09, "CCSD(T) on a cluster": 0.44, "HSE06-D3(BJ)": 0.3, "rev-vdW-DF2": -0.01, "RPBE": 0.23, "ωB97M-V on a cluster": 0.47}], "agreement": {"margin": 0.03, "all methods but CCSD(T) on a cluster and RPBE and ωB97M-V on a cluster": {"on_each_member's_sign": {"agree": 0, "disagree": 1, "too_close_to_tell": 1}, "on_each_pair's_order": {"agree": 1, "disagree": 0}}, "all methods": {"on_each_member's_sign": {"agree": 0, "disagree": 1, "too_close_to_tell": 1}, "on_each_pair's_order": {"agree": 1, "disagree": 0}}, "HSE06-D3(BJ) against r²SCAN+rVV10": {"on_each_member's_sign": {"agree": 1, "disagree": 1}, "on_each_pair's_order": {"agree": 1, "disagree": 0}, "mean_difference": 0.195, "mean_absolute_difference_as_percent_of_the_mean_size": 243.8, "mean_absolute_difference_in_changes_between_members_as_percent_of_their_mean_size": 18.8}, "rev-vdW-DF2 against r²SCAN+rVV10": {"on_each_member's_sign": {"agree": 1, "disagree": 0, "too_close_to_tell": 1}, "on_each_pair's_order": {"agree": 1, "disagree": 0}, "mean_difference": -0.1, "mean_absolute_difference_as_percent_of_the_mean_size": 125.0, "mean_absolute_difference_in_changes_between_members_as_percent_of_their_mean_size": 0.0}, "CCSD(T) on a cluster against r²SCAN+rVV10": {"on_each_member's_sign": {"agree": 1, "disagree": 1}, "on_each_pair's_order": {"agree": 1, "disagree": 0}, "mean_difference": 0.305, "mean_absolute_difference_as_percent_of_the_mean_size": 381.2, "mean_absolute_difference_in_changes_between_members_as_percent_of_their_mean_size": 56.2}, "RPBE against r²SCAN+rVV10": {"on_each_member's_sign": {"agree": 1, "disagree": 1}, "on_each_pair's_order": {"agree": 1, "disagree": 0}, "mean_difference": 0.14, "mean_absolute_difference_as_percent_of_the_mean_size": 175.0, "mean_absolute_difference_in_changes_between_members_as_percent_of_their_mean_size": 0.0}, "ωB97M-V on a cluster against r²SCAN+rVV10": {"on_each_member's_sign": {"agree": 1, "disagree": 1}, "on_each_pair's_order": {"agree": 1, "disagree": 0}, "mean_difference": 0.34, "mean_absolute_difference_as_percent_of_the_mean_size": 425.0, "mean_absolute_difference_in_changes_between_members_as_percent_of_their_mean_size": 50.0}}}, {"quantity": "the adsorption energy, in eV", "methods_and_checks": ["Plane-wave PAW DFT on slabs in the DFT code, with no zero-point terms. A learned potential proposed the structures, r²SCAN+rVV10 converged them, and any other method is a single point on those. This sort of step missed our check against measurements. Against 3 measured activation energies for an H atom to take hydrogen from silicon or diamond, with zero-point terms added and the lowest of our mechanisms for each, r²SCAN+rVV10 was off by 0.15 eV on average (131% of their mean size), and too low in each. Most of that error is diamond's, as silicon has almost no barrier. RPBE has no dispersion term, so can put a state that dispersion binds, as it does a large adsorbed molecule, far too high. The methods' agreement is therefore also counted without it. A value “on a cluster” is a hybrid's on the slab, corrected to the named method on a cluster that is cut from it, and so isn't independent of that hybrid's."], "members": [{"member": "Ge, at a surface Ge atom", "r²SCAN+rVV10": -0.11, "CCSD(T) on a cluster": 0.02, "HSE06-D3(BJ)": 0.0, "rev-vdW-DF2": -0.18, "RPBE": 0.03, "ωB97M-V on a cluster": 0.03}, {"member": "Si, at a surface Si atom", "r²SCAN+rVV10": -0.07, "CCSD(T) on a cluster": 0.0, "HSE06-D3(BJ)": -0.01, "rev-vdW-DF2": -0.08, "RPBE": 0.08, "ωB97M-V on a cluster": 0.03}], "agreement": {"margin": 0.03, "all methods but CCSD(T) on a cluster and RPBE and ωB97M-V on a cluster": {"on_each_member's_sign": {"agree": 0, "disagree": 0, "too_close_to_tell": 2}, "on_each_pair's_order": {"agree": 0, "disagree": 0, "too_close_to_tell": 1}}, "all methods": {"on_each_member's_sign": {"agree": 0, "disagree": 1, "too_close_to_tell": 1}, "on_each_pair's_order": {"agree": 0, "disagree": 0, "too_close_to_tell": 1}}, "HSE06-D3(BJ) against r²SCAN+rVV10": {"on_each_member's_sign": {"agree": 0, "disagree": 0, "too_close_to_tell": 2}, "on_each_pair's_order": {"agree": 0, "disagree": 0, "too_close_to_tell": 1}, "mean_difference": 0.085, "mean_absolute_difference_as_percent_of_the_mean_size": 94.4, "mean_absolute_difference_in_changes_between_members_as_percent_of_their_mean_size": 125.0}, "rev-vdW-DF2 against r²SCAN+rVV10": {"on_each_member's_sign": {"agree": 2, "disagree": 0}, "on_each_pair's_order": {"agree": 1, "disagree": 0}, "mean_difference": -0.04, "mean_absolute_difference_as_percent_of_the_mean_size": 44.4, "mean_absolute_difference_in_changes_between_members_as_percent_of_their_mean_size": 150.0}, "CCSD(T) on a cluster against r²SCAN+rVV10": {"on_each_member's_sign": {"agree": 0, "disagree": 0, "too_close_to_tell": 2}, "on_each_pair's_order": {"agree": 0, "disagree": 0, "too_close_to_tell": 1}, "mean_difference": 0.1, "mean_absolute_difference_as_percent_of_the_mean_size": 111.1, "mean_absolute_difference_in_changes_between_members_as_percent_of_their_mean_size": 150.0}, "RPBE against r²SCAN+rVV10": {"on_each_member's_sign": {"agree": 0, "disagree": 1, "too_close_to_tell": 1}, "on_each_pair's_order": {"agree": 1, "disagree": 0}, "mean_difference": 0.145, "mean_absolute_difference_as_percent_of_the_mean_size": 161.1, "mean_absolute_difference_in_changes_between_members_as_percent_of_their_mean_size": 25.0}, "ωB97M-V on a cluster against r²SCAN+rVV10": {"on_each_member's_sign": {"agree": 0, "disagree": 0, "too_close_to_tell": 2}, "on_each_pair's_order": {"agree": 0, "disagree": 0, "too_close_to_tell": 1}, "mean_difference": 0.12, "mean_absolute_difference_as_percent_of_the_mean_size": 133.3, "mean_absolute_difference_in_changes_between_members_as_percent_of_their_mean_size": 100.0}}}, {"quantity": "the reaction energy, in eV", "methods_and_checks": ["Plane-wave PAW DFT on slabs in the DFT code, with no zero-point terms. A learned potential proposed the structures, r²SCAN+rVV10 converged them, and any other method is a single point on those. This sort of step missed our check against measurements. Against 3 measured activation energies for an H atom to take hydrogen from silicon or diamond, with zero-point terms added and the lowest of our mechanisms for each, r²SCAN+rVV10 was off by 0.15 eV on average (131% of their mean size), and too low in each. Most of that error is diamond's, as silicon has almost no barrier. RPBE has no dispersion term, so can put a state that dispersion binds, as it does a large adsorbed molecule, far too high. The methods' agreement is therefore also counted without it. A value “on a cluster” is a hybrid's on the slab, corrected to the named method on a cluster that is cut from it, and so isn't independent of that hybrid's."], "members": [{"member": "Ge, at a surface Ge atom", "r²SCAN+rVV10": -1.42, "HSE06-D3(BJ)": -1.29, "rev-vdW-DF2": -1.77, "RPBE": -2.05}, {"member": "Si, at a surface Si atom", "r²SCAN+rVV10": -0.92, "CCSD(T) on a cluster": -0.89, "HSE06-D3(BJ)": -0.85, "rev-vdW-DF2": -1.09, "RPBE": -1.52, "ωB97M-V on a cluster": -0.81}], "agreement": {"margin": 0.03, "all methods but RPBE and CCSD(T) on a cluster and ωB97M-V on a cluster": {"on_each_member's_sign": {"agree": 2, "disagree": 0}, "on_each_pair's_order": {"agree": 1, "disagree": 0}}, "all methods": {"on_each_member's_sign": {"agree": 2, "disagree": 0}, "on_each_pair's_order": {"agree": 1, "disagree": 0}}, "HSE06-D3(BJ) against r²SCAN+rVV10": {"on_each_member's_sign": {"agree": 2, "disagree": 0}, "on_each_pair's_order": {"agree": 1, "disagree": 0}, "mean_difference": 0.1, "mean_absolute_difference_as_percent_of_the_mean_size": 8.5, "mean_absolute_difference_in_changes_between_members_as_percent_of_their_mean_size": 12.0}, "rev-vdW-DF2 against r²SCAN+rVV10": {"on_each_member's_sign": {"agree": 2, "disagree": 0}, "on_each_pair's_order": {"agree": 1, "disagree": 0}, "mean_difference": -0.26, "mean_absolute_difference_as_percent_of_the_mean_size": 22.2, "mean_absolute_difference_in_changes_between_members_as_percent_of_their_mean_size": 36.0}, "RPBE against r²SCAN+rVV10": {"on_each_member's_sign": {"agree": 2, "disagree": 0}, "on_each_pair's_order": {"agree": 1, "disagree": 0}, "mean_difference": -0.615, "mean_absolute_difference_as_percent_of_the_mean_size": 52.6, "mean_absolute_difference_in_changes_between_members_as_percent_of_their_mean_size": 6.0}}}]}